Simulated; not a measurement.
{"material": "Tb on AlGaSb₂(110)", "family": "semiconductors under one contact", "design": {"semiconductor": "AlGaSb2", "face": "(110)", "contact": "Tb"}, "name": "Tb on AlGaSb₂(110)", "semiconductor": "AlGaSb2", "semiconductor_face": "(110)", "contact": "Tb", "contact_structure": "hcp", "contact_space_group": "P6_3/mmc", "spin": "none, so any magnetic order is left out", "terminating_element": null, "segregated_element": null, "method": "Periodic cells of alternating semiconductor and contact, each with two interfaces and its own orientation of the contact, which takes the strain. The learned potential PET-MAD chose each cell's endings and arrangement. Our DFT code then relaxed all but the semiconductor's middle in r²SCAN (PAW, 480 eV). A barrier joins r²SCAN's Fermi level to the bulk's HSE06 band edges through the electrostatic potential in that middle, with spin–orbit coupling in the valence edge. It and the interface energy are means of the cell's two interfaces. The interface energy is against the bulk semiconductor and the strained contact, whose strain energy is the learned potential's, at the chemical potentials given, which are in the middle of any range that is left free, and against the pure element for any added atoms. That with no reservoir has each cell at the potentials that favour it least, of those that the two crystals allow with the difference between the two mixed elements held as given. A relaxation has settled once its forces are under 0.12 eV/Å and the next step promises under 0.03 eV, or once they are under 0.35 eV/Å and two steps have gained under 0.03 eV.", "check_against_measurements": {"summary": "The calculated electron barriers were compared with 84 published values, for cleanly laid metals and a few silicides on 16 semiconductors, and their difference between two semiconductors under one contact was 0.42 eV off (root mean square), or 0.38 eV without two partly finished cases. Diamond, SiC, GaN and ZnO were then set aside, as their barriers had been 0.6 to 1.2 eV off in separate checks of changing the contact, and on the other eleven it was 0.30 eV off, against 0.58 eV for predicting none, with barriers that were 0.16 eV too low on average, and nearly 0.4 eV on ZnS, ZnTe and CdTe. The difference between two contacts on one III–V crystal was worse than predicting none, and so was that between two nitrides or other such compounds on Si or Ge. On Ge, counting a later comparison, six of the seven contacts that were calculated under 0.35 eV measure 0.49 to 0.60. The ordered alloys, InAs, GaSb, AlSb, AlP, BP, BAs, BeTe, CdSe, the polar faces of CdS, compound contacts on any of these but Si and Ge, hole barriers, interface energies and the effect of changing the face are unchecked.", "properties": {"electron barrier": {"bar": "missed, with an error in a change of 0.42 eV, against a bar of 0.40 and 1.50 for predicting no change, once two partly finished cases are counted", "least_change_taken_as_resolved": "0.45 eV"}}, "failed": {"a barrier's change between two contacts on one III–V crystal": "an error in a change of 0.22 eV, against a bar of 0.40 and 0.17 for predicting no change", "a barrier's change between two nitrides or other such compounds on Si or Ge": "an error in a change of 0.36 eV, against a bar of 0.40 and 0.26 for predicting no change"}}, "known_limit": "Where our DFT code holds a lanthanide's 4f shell in the core, it uses pslibrary's PAW files with an added f projector. That projector was set by agreement with VASP, so a repeat in VASP isn't wholly independent.", "notes": ["the 4f electrons of Tb are held in the core, as for a trivalent atom", "every interface is clean and at 0 K; the search lets the outer 3 to 4 Å of each crystal mix, which for a reactive metal can take up most or all of the contact, as that may be only 11 Å thick", "the search is short and can miss the lowest arrangement, and the barriers have no image lowering or band bending", "the k-mesh is shifted to leave out the zone's centre, so states at a band's very edge aren't sampled; a negative barrier means that the Fermi level lies in the band, and its size is rough", "VASP supplied the band edges' small steps from the k-mesh to the true extrema, and the spin–orbit shift", "the learned potential was given Y in place of Tb", "the two mixed elements' chemical potentials differ as the energies of formation of AlSb and GaSb do, or as nearly as the contact allows", "AlGaSb₂ is an ordered crystal, which stands for the alloy with equal parts", "a parent compound's calculated gap is 0.2 to 0.4 eV too narrow, so this crystal's is probably narrower than the real alloy's"], "caution": "Some of these results are doubtful; see the notes after them.", "electron_barrier_eV": 0.32, "hole_barrier_eV": 0.53, "hse06_band_gap_eV": 0.85, "interface_energy_J_per_m2": -2.21, "interface_energy_with_no_reservoir_J_per_m2": -2.17, "values_are": "means over the cells", "cells_without_a_result": 0, "barrier_standard_error_eV": 0.18, "barrier_standard_error_is": "from these cells' scatter", "chemical_potentials_against_the_elements_eV": {"Al": -0.3, "Ga": -0.23, "Sb": -0.23, "Tb": 0.0}, "cells": [{"contact_face": "(10-10)", "contact_strains_percent": [3.2, -5.2], "area_angstrom2": 80.4, "formula": "Al18Ga21Sb41Tb37", "electron_barrier_eV": 0.49, "hole_barrier_eV": 0.35, "interface_energy_J_per_m2": -2.36, "rough_electron_barriers_at_the_semiconductors_upper_and_lower_faces_from_the_field_in_its_middle_eV": [0.76, 0.23], "k_mesh": [4, 4, 1], "largest_force_eV_per_angstrom": 0.049, "relaxation_settled": true, "thickest_mixed_layer_angstrom": 7.4, "contact_atoms": 37, "contact_atoms_over_3.6_angstrom_from_the_semiconductors": 6, "structure_from_the_learned_potential": {"lattice_angstrom": [[4.358, 6.152, 0.0], [-8.716, 6.152, 0.0], [-0.205, 1.012, 42.76]], "species": ["Tb", "Tb", "Tb", "Tb", "Sb", "Tb", "Tb", "Tb", "Ga", "Ga", "Sb", "Ga", "Sb", "Tb", "Tb", "Sb", "Tb", "Sb", "Tb", "Tb", "Al", "Sb", "Sb", "Al", "Sb", "Al", "Sb", "Ga", "Ga", "Ga", "Sb", "Sb", "Sb", "Al", "Sb", "Al", "Sb", "Al", "Ga", "Sb", "Ga", "Sb", "Ga", "Sb", "Sb", "Al", "Sb", "Al", "Sb", "Al", "Ga", "Sb", "Ga", "Sb", "Ga", "Sb", "Sb", "Al", "Sb", "Al", "Sb", "Al", "Ga", "Sb", "Ga", "Sb", "Ga", "Sb", "Sb", "Al", "Al", "Sb", "Al", "Sb", "Ga", "Ga", "Sb", "Sb", "Sb", "Tb", "Sb", "Tb", "Sb", "Al", "Ga", "Tb", "Sb", "Al", "Tb", "Tb", "Sb", "Tb", "Sb", "Al", "Tb", "Tb", "Ga", "Ga", "Ga", "Tb", "Tb", "Sb", "Tb", "Tb", "Tb", "Tb", "Tb", "Tb", "Tb", "Tb", "Tb", "Tb", "Tb", "Tb", "Tb", "Tb", "Tb"], "cartesian_positions_angstrom": [[-2.126, 6.031, -18.0], [-5.437, 10.285, -15.538], [-6.741, 5.648, -15.802], [-3.907, 3.523, -16.074], [-2.897, 9.134, -17.294], [-0.174, 2.719, -16.241], [1.139, 6.342, -16.609], [-3.721, 7.118, -14.753], [-1.403, 5.533, -15.158], [-6.592, 8.07, -14.095], [-2.181, 1.778, -14.113], [0.095, 0.258, -13.752], [-5.376, 4.298, -13.471], [-0.508, 7.44, -12.811], [-4.348, 9.794, -12.475], [0.812, 4.514, -13.714], [-2.324, 4.321, -12.431], [-3.19, 7.216, -11.578], [-6.179, 6.414, -11.414], [2.512, 6.326, -11.455], [2.103, 3.177, -10.277], [-0.038, 4.974, -10.055], [-4.173, 10.929, -9.68], [-2.214, 9.039, -9.751], [-4.374, 4.409, -9.766], [-2.105, 2.882, -9.897], [-6.488, 7.848, -7.808], [-4.441, 6.091, -7.65], [-0.056, 6.122, -7.661], [-8.628, 6.3, -7.487], [-2.26, 7.602, -7.553], [2.174, 7.654, -7.613], [-4.358, 4.62, -5.448], [-2.179, 9.228, -5.448], [-4.358, 10.772, -5.448], [2.179, 3.076, -5.448], [0.0, 4.62, -5.448], [-2.179, 3.076, -5.448], [-4.358, 6.152, -3.269], [-2.179, 7.684, -3.269], [4.358, 6.152, -3.269], [-6.537, 7.684, -3.269], [0.0, 6.152, -3.269], [2.179, 7.684, -3.269], [-4.358, 4.62, -1.09], [-2.179, 9.228, -1.09], [-4.358, 10.772, -1.09], [2.179, 3.076, -1.09], [0.0, 4.62, -1.09], [-2.179, 3.076, -1.09], [-4.358, 6.152, 1.09], [-2.179, 7.684, 1.09], [4.358, 6.152, 1.09], [-6.537, 7.684, 1.09], [0.0, 6.152, 1.09], [2.179, 7.684, 1.09], [-4.358, 4.62, 3.269], [-2.179, 9.228, 3.269], [-4.358, 10.772, 3.269], [2.179, 3.076, 3.269], [0.0, 4.62, 3.269], [-2.179, 3.076, 3.269], [-4.358, 6.152, 5.448], [-2.179, 7.684, 5.448], [4.358, 6.152, 5.448], [-6.537, 7.684, 5.448], [0.0, 6.152, 5.448], [2.179, 7.684, 5.448], [-4.39, 4.606, 7.599], [-6.427, 9.229, 7.579], [-2.254, 9.261, 7.602], [0.046, 4.59, 7.63], [-2.186, 3.101, 7.63], [-4.331, 10.898, 7.72], [-0.096, 6.309, 9.693], [-4.372, 6.233, 9.699], [-2.142, 1.567, 9.827], [-6.516, 7.842, 9.822], [-2.261, 7.826, 9.842], [2.967, 4.755, 10.501], [-4.312, 4.689, 11.896], [0.097, 2.073, 11.944], [0.171, 5.364, 12.33], [-3.042, 2.214, 12.345], [-7.689, 5.38, 12.414], [-2.037, 8.709, 12.793], [-5.097, 9.42, 13.235], [2.727, 5.941, 13.429], [-2.202, 4.646, 14.165], [-5.407, 6.459, 14.221], [0.42, 1.116, 14.871], [1.308, 3.983, 15.474], [-0.836, 9.643, 15.524], [-2.774, 7.292, 15.5], [1.595, 7.552, 15.739], [-3.819, 10.422, 15.904], [-0.83, 5.979, 16.63], [-4.94, 7.778, 16.899], [-1.191, 3.536, 17.105], [-3.703, 5.179, 17.572], [0.858, 1.415, 17.922], [2.811, 5.632, 17.931], [-1.659, 8.266, 18.395], [-4.946, 9.067, 19.351], [0.125, 5.145, 19.359], [-6.38, 5.297, 20.185], [-2.336, 2.465, 19.591], [3.285, 5.859, 21.012], [1.144, 2.382, 21.628], [-2.928, 5.968, 21.152], [2.614, 2.936, 24.773], [-4.956, 2.444, 21.804], [-0.332, 0.497, 24.236], [-5.568, 5.81, 23.521], [-2.168, 3.353, 23.407], [-3.795, 9.34, 22.44], [0.64, 5.557, 23.195]]}, "structure_relaxed_in_r2scan": {"lattice_angstrom": [[4.358, 6.152, 0.0], [-8.716, 6.152, 0.0], [-0.068, 0.934, 42.599]], "species": ["Tb", "Tb", "Tb", "Tb", "Sb", "Tb", "Tb", "Tb", "Ga", "Ga", "Sb", "Ga", "Sb", "Tb", "Tb", "Sb", "Tb", "Sb", "Tb", "Tb", "Al", "Sb", "Sb", "Al", "Sb", "Al", "Sb", "Ga", "Ga", "Ga", "Sb", "Sb", "Sb", "Al", "Sb", "Al", "Sb", "Al", "Ga", "Sb", "Ga", "Sb", "Ga", "Sb", "Sb", "Al", "Sb", "Al", "Sb", "Al", "Ga", "Sb", "Ga", "Sb", "Ga", "Sb", "Sb", "Al", "Sb", "Al", "Sb", "Al", "Ga", "Sb", "Ga", "Sb", "Ga", "Sb", "Sb", "Al", "Al", "Sb", "Al", "Sb", "Ga", "Ga", "Sb", "Sb", "Sb", "Tb", "Sb", "Tb", "Sb", "Al", "Ga", "Tb", "Sb", "Al", "Tb", "Tb", "Sb", "Tb", "Sb", "Al", "Tb", "Tb", "Ga", "Ga", "Ga", "Tb", "Tb", "Sb", "Tb", "Tb", "Tb", "Tb", "Tb", "Tb", "Tb", "Tb", "Tb", "Tb", "Tb", "Tb", "Tb", "Tb", "Tb"], "cartesian_positions_angstrom": [[-2.358, 6.157, -18.003], [-5.489, 10.801, -15.338], [-6.711, 5.69, -15.74], [-3.913, 3.478, -16.178], [-2.996, 9.252, -17.282], [-0.238, 2.667, -16.231], [0.917, 6.256, -16.764], [-3.694, 7.292, -14.809], [-1.57, 5.418, -15.221], [-6.435, 8.201, -14.194], [-2.222, 1.582, -14.248], [0.262, 0.467, -13.541], [-5.346, 4.198, -13.47], [-0.531, 7.327, -12.912], [-4.11, 9.838, -12.514], [0.626, 4.452, -13.754], [-2.307, 4.191, -12.515], [-3.162, 7.157, -11.598], [-6.154, 6.473, -11.49], [2.501, 6.306, -11.453], [2.227, 3.162, -10.23], [-0.013, 4.906, -10.069], [-4.156, 10.922, -9.676], [-2.211, 8.994, -9.771], [-4.384, 4.413, -9.805], [-2.109, 2.881, -9.884], [-6.471, 7.837, -7.781], [-4.416, 6.062, -7.667], [-0.028, 6.09, -7.674], [-8.621, 6.303, -7.483], [-2.232, 7.584, -7.555], [2.177, 7.658, -7.606], [-4.358, 4.62, -5.448], [-2.179, 9.228, -5.448], [-4.358, 10.772, -5.448], [2.179, 3.076, -5.448], [0.0, 4.62, -5.448], [-2.179, 3.076, -5.448], [-4.358, 6.152, -3.269], [-2.179, 7.684, -3.269], [4.358, 6.152, -3.269], [-6.537, 7.684, -3.269], [0.0, 6.152, -3.269], [2.179, 7.684, -3.269], [-4.358, 4.62, -1.09], [-2.179, 9.228, -1.09], [-4.358, 10.772, -1.09], [2.179, 3.076, -1.09], [0.0, 4.62, -1.09], [-2.179, 3.076, -1.09], [-4.358, 6.152, 1.09], [-2.179, 7.684, 1.09], [4.358, 6.152, 1.09], [-6.537, 7.684, 1.09], [0.0, 6.152, 1.09], [2.179, 7.684, 1.09], [-4.358, 4.62, 3.269], [-2.179, 9.228, 3.269], [-4.358, 10.772, 3.269], [2.179, 3.076, 3.269], [0.0, 4.62, 3.269], [-2.179, 3.076, 3.269], [-4.358, 6.152, 5.448], [-2.179, 7.684, 5.448], [4.358, 6.152, 5.448], [-6.537, 7.684, 5.448], [0.0, 6.152, 5.448], [2.179, 7.684, 5.448], [-4.407, 4.624, 7.603], [-6.437, 9.217, 7.575], [-2.256, 9.249, 7.612], [0.046, 4.582, 7.612], [-2.203, 3.111, 7.631], [-4.349, 10.888, 7.713], [-0.033, 6.269, 9.706], [-4.374, 6.239, 9.716], [-2.098, 1.565, 9.826], [-6.526, 7.838, 9.822], [-2.209, 7.772, 9.834], [2.961, 4.751, 10.504], [-4.254, 4.671, 11.896], [0.119, 2.093, 11.976], [0.171, 5.455, 12.425], [-3.054, 2.193, 12.322], [-7.775, 5.367, 12.529], [-2.046, 8.71, 12.782], [-5.089, 9.399, 13.245], [2.733, 5.982, 13.445], [-2.268, 4.619, 14.222], [-5.431, 6.435, 14.223], [0.387, 1.208, 14.904], [1.318, 4.05, 15.488], [-0.834, 9.605, 15.516], [-2.767, 7.324, 15.501], [1.578, 7.562, 15.79], [-3.806, 10.475, 15.946], [-0.851, 5.991, 16.619], [-4.886, 7.797, 16.882], [-1.205, 3.542, 17.105], [-3.752, 5.148, 17.56], [0.878, 1.457, 17.937], [2.82, 5.66, 17.94], [-1.712, 8.296, 18.401], [-5.008, 9.092, 19.328], [0.116, 5.192, 19.353], [-6.417, 5.331, 20.103], [-2.264, 2.486, 19.671], [3.276, 5.821, 21.035], [1.167, 2.404, 21.599], [-2.955, 5.98, 21.12], [2.659, 3.09, 24.723], [-4.929, 2.538, 21.882], [-0.263, 0.544, 24.13], [-5.619, 5.88, 23.424], [-2.07, 3.31, 23.282], [-3.744, 9.36, 22.286], [0.531, 5.534, 22.937]]}}, {"contact_face": "(0001)", "contact_strains_percent": [-2.8, -4.5], "area_angstrom2": 107.2, "formula": "Al24Ga28Sb54Tb60", "electron_barrier_eV": 0.14, "hole_barrier_eV": 0.71, "interface_energy_J_per_m2": -2.06, "rough_electron_barriers_at_the_semiconductors_upper_and_lower_faces_from_the_field_in_its_middle_eV": [0.24, 0.03], "depth_of_the_deepest_atom_whose_bonding_differs_from_the_bulks_angstrom": 4.3, "k_mesh": [4, 2, 1], "largest_force_eV_per_angstrom": 0.063, "relaxation_settled": true, "thickest_mixed_layer_angstrom": 5.6, "contact_atoms": 60, "contact_atoms_over_3.6_angstrom_from_the_semiconductors": 20, "structure_from_the_learned_potential": {"lattice_angstrom": [[0.0, 6.152, 0.0], [-17.433, 0.0, 0.0], [-3.581, 0.365, 45.46]], "species": ["Tb", "Tb", "Tb", "Tb", "Tb", "Tb", "Tb", "Tb", "Tb", "Tb", "Ga", "Ga", "Ga", "Ga", "Sb", "Tb", "Tb", "Tb", "Tb", "Tb", "Tb", "Tb", "Tb", "Sb", "Sb", "Sb", "Sb", "Tb", "Sb", "Sb", "Sb", "Sb", "Al", "Al", "Al", "Al", "Ga", "Ga", "Ga", "Ga", "Sb", "Sb", "Sb", "Sb", "Sb", "Al", "Sb", "Al", "Sb", "Al", "Sb", "Al", "Ga", "Sb", "Ga", "Sb", "Ga", "Sb", "Ga", "Sb", "Sb", "Al", "Sb", "Al", "Sb", "Al", "Sb", "Al", "Ga", "Sb", "Ga", "Sb", "Ga", "Sb", "Ga", "Sb", "Sb", "Al", "Sb", "Al", "Sb", "Al", "Sb", "Al", "Ga", "Sb", "Ga", "Sb", "Ga", "Sb", "Ga", "Sb", "Sb", "Al", "Sb", "Al", "Sb", "Sb", "Al", "Al", "Ga", "Ga", "Ga", "Sb", "Ga", "Sb", "Sb", "Sb", "Sb", "Tb", "Al", "Sb", "Sb", "Tb", "Sb", "Tb", "Al", "Al", "Sb", "Al", "Ga", "Tb", "Sb", "Tb", "Tb", "Tb", "Ga", "Tb", "Tb", "Sb", "Tb", "Tb", "Sb", "Sb", "Ga", "Ga", "Tb", "Tb", "Tb", "Tb", "Tb", "Tb", "Tb", "Tb", "Tb", "Tb", "Tb", "Tb", "Tb", "Tb", "Tb", "Tb", "Tb", "Tb", "Tb", "Tb", "Tb", "Tb", "Tb", "Tb", "Tb", "Tb", "Tb", "Tb", "Tb", "Tb"], "cartesian_positions_angstrom": [[-17.036, 0.274, -17.448], [-13.491, 0.372, -17.408], [-4.811, 3.284, -17.295], [-8.209, 3.316, -17.298], [-11.556, 3.271, -16.97], [-10.056, 0.144, -16.947], [-1.46, 3.348, -16.918], [-2.966, 0.183, -16.967], [-6.494, 0.098, -16.689], [-15.276, 3.375, -16.674], [-15.322, 0.064, -15.218], [-8.652, 4.89, -14.76], [-4.327, 4.875, -14.778], [-17.425, 4.814, -14.74], [-13.008, 4.806, -14.687], [-8.727, 1.848, -14.191], [-4.337, 1.823, -14.135], [-17.383, 1.778, -14.071], [-13.076, 1.764, -13.972], [-2.22, 4.844, -12.663], [-6.469, 4.806, -12.676], [-10.713, 4.838, -12.562], [-15.326, 4.832, -12.443], [-2.097, 1.733, -12.025], [-6.624, 1.703, -12.067], [-10.796, 1.728, -12.015], [-15.281, 1.736, -11.926], [-4.368, 1.375, -10.128], [-13.04, 4.741, -10.012], [-8.789, 4.81, -10.007], [-17.355, 4.821, -9.98], [-4.354, 4.51, -9.977], [-10.931, 3.082, -9.741], [-6.847, 3.1, -9.742], [-1.868, 3.116, -9.712], [-15.186, 3.119, -9.683], [-13.056, 6.099, -7.708], [-8.776, 6.111, -7.678], [-17.364, 6.124, -7.664], [-4.355, 6.013, -7.619], [-6.564, 1.484, -7.613], [-2.15, 1.484, -7.603], [-10.906, 1.53, -7.605], [-15.217, 1.522, -7.589], [-13.075, 4.62, -5.448], [-15.254, 3.076, -5.448], [-8.716, 4.62, -5.448], [-10.896, 3.076, -5.448], [-4.358, 4.62, -5.448], [-6.537, 3.076, -5.448], [0.0, 4.62, -5.448], [-2.179, 3.076, -5.448], [-13.075, 0.0, -3.269], [-15.254, 1.532, -3.269], [-8.716, 0.0, -3.269], [-10.896, 1.532, -3.269], [-4.358, 0.0, -3.269], [-6.537, 1.532, -3.269], [0.0, 0.0, -3.269], [-2.179, 1.532, -3.269], [-13.075, 4.62, -1.09], [-15.254, 3.076, -1.09], [-8.716, 4.62, -1.09], [-10.896, 3.076, -1.09], [-4.358, 4.62, -1.09], [-6.537, 3.076, -1.09], [0.0, 4.62, -1.09], [-2.179, 3.076, -1.09], [-13.075, 0.0, 1.09], [-15.254, 1.532, 1.09], [-8.716, 0.0, 1.09], [-10.896, 1.532, 1.09], [-4.358, 0.0, 1.09], [-6.537, 1.532, 1.09], [0.0, 0.0, 1.09], [-2.179, 1.532, 1.09], [-13.075, 4.62, 3.269], [-15.254, 3.076, 3.269], [-8.716, 4.62, 3.269], [-10.896, 3.076, 3.269], [-4.358, 4.62, 3.269], [-6.537, 3.076, 3.269], [0.0, 4.62, 3.269], [-2.179, 3.076, 3.269], [-13.075, 0.0, 5.448], [-15.254, 1.532, 5.448], [-8.716, 0.0, 5.448], [-10.896, 1.532, 5.448], [-4.358, 0.0, 5.448], [-6.537, 1.532, 5.448], [0.0, 0.0, 5.448], [-2.179, 1.532, 5.448], [-4.359, 4.536, 7.535], [-10.875, 3.117, 7.556], [-17.425, 4.535, 7.574], [-6.58, 3.069, 7.632], [-8.716, 4.662, 7.662], [-13.098, 4.583, 7.675], [-2.166, 3.002, 7.684], [-15.269, 2.986, 7.692], [-4.319, 6.154, 9.566], [-13.016, 0.163, 9.71], [-0.033, 5.959, 9.756], [-10.812, 1.73, 9.771], [-8.788, 0.039, 9.873], [-6.6, 1.552, 9.859], [-2.165, 1.546, 9.959], [-15.323, 1.569, 9.956], [-4.1, 4.331, 11.546], [-12.898, 2.701, 11.698], [-6.698, 3.443, 11.949], [-0.006, 4.451, 12.124], [-8.94, 4.801, 12.173], [-4.659, 1.25, 12.356], [-12.937, 5.688, 12.427], [-0.267, 1.335, 12.425], [-15.355, 5.658, 13.531], [-15.433, 3.073, 13.723], [-10.465, 1.942, 13.844], [-7.14, 5.972, 13.869], [-5.183, 4.099, 14.049], [-2.256, 4.146, 14.34], [-2.618, 1.072, 14.443], [-10.916, 4.894, 14.785], [-13.296, 1.529, 15.005], [-7.582, 2.776, 15.005], [-16.255, 1.241, 15.316], [-5.082, 6.069, 16.198], [-15.306, 4.776, 16.435], [-8.26, 5.667, 16.551], [-10.404, 1.757, 16.821], [-1.239, 0.61, 16.99], [-0.696, 3.65, 17.24], [-5.335, 2.886, 17.18], [-12.673, 3.492, 17.275], [-12.607, 6.037, 17.3], [-15.234, 1.734, 18.242], [-10.269, 4.738, 19.017], [-3.111, 4.405, 19.084], [-7.949, 1.527, 19.139], [-6.622, 4.626, 19.311], [-17.085, 5.124, 19.781], [-13.708, 4.76, 19.724], [-4.452, 1.271, 19.599], [-11.929, 1.725, 19.695], [-0.897, 1.953, 20.067], [-16.94, 0.468, 22.876], [-15.424, 3.476, 22.421], [-3.045, 0.512, 22.55], [-1.423, 3.754, 22.634], [-6.588, 0.536, 22.301], [-4.844, 3.611, 22.297], [-10.055, 0.508, 22.294], [-8.402, 3.59, 22.216], [-13.596, 0.592, 22.505], [-11.843, 3.676, 22.553], [-17.101, 4.56, 25.618], [-15.17, 1.644, 25.441], [-3.168, 4.62, 25.446], [-1.421, 1.632, 25.351], [-6.597, 4.696, 25.327], [-4.974, 1.632, 25.306], [-10.058, 4.705, 25.328], [-8.369, 1.59, 25.332], [-13.632, 4.703, 25.4], [-11.762, 1.532, 25.46]]}, "structure_relaxed_in_r2scan": {"lattice_angstrom": [[0.0, 6.152, 0.0], [-17.433, 0.0, 0.0], [-3.593, 0.323, 45.305]], "species": ["Tb", "Tb", "Tb", "Tb", "Tb", "Tb", "Tb", "Tb", "Tb", "Tb", "Ga", "Ga", "Ga", "Ga", "Sb", "Tb", "Tb", "Tb", "Tb", "Tb", "Tb", "Tb", "Tb", "Sb", "Sb", "Sb", "Sb", "Tb", "Sb", "Sb", "Sb", "Sb", "Al", "Al", "Al", "Al", "Ga", "Ga", "Ga", "Ga", "Sb", "Sb", "Sb", "Sb", "Sb", "Al", "Sb", "Al", "Sb", "Al", "Sb", "Al", "Ga", "Sb", "Ga", "Sb", "Ga", "Sb", "Ga", "Sb", "Sb", "Al", "Sb", "Al", "Sb", "Al", "Sb", "Al", "Ga", "Sb", "Ga", "Sb", "Ga", "Sb", "Ga", "Sb", "Sb", "Al", "Sb", "Al", "Sb", "Al", "Sb", "Al", "Ga", "Sb", "Ga", "Sb", "Ga", "Sb", "Ga", "Sb", "Sb", "Al", "Sb", "Al", "Sb", "Sb", "Al", "Al", "Ga", "Ga", "Ga", "Sb", "Ga", "Sb", "Sb", "Sb", "Sb", "Tb", "Al", "Sb", "Sb", "Tb", "Sb", "Tb", "Al", "Al", "Sb", "Al", "Ga", "Tb", "Sb", "Tb", "Tb", "Tb", "Ga", "Tb", "Tb", "Sb", "Tb", "Tb", "Sb", "Sb", "Ga", "Ga", "Tb", "Tb", "Tb", "Tb", "Tb", "Tb", "Tb", "Tb", "Tb", "Tb", "Tb", "Tb", "Tb", "Tb", "Tb", "Tb", "Tb", "Tb", "Tb", "Tb", "Tb", "Tb", "Tb", "Tb", "Tb", "Tb", "Tb", "Tb", "Tb", "Tb"], "cartesian_positions_angstrom": [[-17.0, 0.34, -17.469], [-13.5, 0.398, -17.415], [-4.794, 3.24, -17.244], [-8.232, 3.275, -17.341], [-11.585, 3.248, -17.036], [-10.128, 0.079, -16.8], [-1.432, 3.335, -16.905], [-2.852, 0.128, -16.773], [-6.488, 0.076, -16.675], [-15.256, 3.386, -16.667], [-15.329, 0.02, -15.214], [-8.58, 4.964, -14.689], [-4.403, 4.928, -14.686], [-17.462, 4.836, -14.724], [-12.984, 4.846, -14.678], [-8.665, 1.926, -14.266], [-4.386, 1.869, -14.154], [-17.457, 1.781, -14.175], [-13.02, 1.789, -14.083], [-2.244, 4.816, -12.636], [-6.484, 4.788, -12.529], [-10.68, 4.899, -12.546], [-15.318, 4.883, -12.405], [-2.095, 1.692, -12.037], [-6.66, 1.67, -12.049], [-10.773, 1.786, -12.071], [-15.266, 1.793, -12.048], [-4.371, 1.36, -10.157], [-13.046, 4.732, -9.995], [-8.803, 4.796, -9.966], [-17.351, 4.801, -9.961], [-4.354, 4.49, -10.026], [-10.937, 3.064, -9.764], [-6.849, 3.081, -9.739], [-1.872, 3.086, -9.739], [-15.194, 3.094, -9.726], [-13.063, 6.095, -7.707], [-8.774, 6.124, -7.666], [-17.379, 6.126, -7.664], [-4.35, 6.004, -7.64], [-6.563, 1.491, -7.603], [-2.15, 1.5, -7.601], [-10.917, 1.529, -7.605], [-15.223, 1.519, -7.602], [-13.075, 4.62, -5.448], [-15.254, 3.076, -5.448], [-8.716, 4.62, -5.448], [-10.896, 3.076, -5.448], [-4.358, 4.62, -5.448], [-6.537, 3.076, -5.448], [0.0, 4.62, -5.448], [-2.179, 3.076, -5.448], [-13.075, 0.0, -3.269], [-15.254, 1.532, -3.269], [-8.716, 0.0, -3.269], [-10.896, 1.532, -3.269], [-4.358, 0.0, -3.269], [-6.537, 1.532, -3.269], [0.0, 0.0, -3.269], [-2.179, 1.532, -3.269], [-13.075, 4.62, -1.09], [-15.254, 3.076, -1.09], [-8.716, 4.62, -1.09], [-10.896, 3.076, -1.09], [-4.358, 4.62, -1.09], [-6.537, 3.076, -1.09], [0.0, 4.62, -1.09], [-2.179, 3.076, -1.09], [-13.075, 0.0, 1.09], [-15.254, 1.532, 1.09], [-8.716, 0.0, 1.09], [-10.896, 1.532, 1.09], [-4.358, 0.0, 1.09], [-6.537, 1.532, 1.09], [0.0, 0.0, 1.09], [-2.179, 1.532, 1.09], [-13.075, 4.62, 3.269], [-15.254, 3.076, 3.269], [-8.716, 4.62, 3.269], [-10.896, 3.076, 3.269], [-4.358, 4.62, 3.269], [-6.537, 3.076, 3.269], [0.0, 4.62, 3.269], [-2.179, 3.076, 3.269], [-13.075, 0.0, 5.448], [-15.254, 1.532, 5.448], [-8.716, 0.0, 5.448], [-10.896, 1.532, 5.448], [-4.358, 0.0, 5.448], [-6.537, 1.532, 5.448], [0.0, 0.0, 5.448], [-2.179, 1.532, 5.448], [-4.353, 4.537, 7.524], [-10.879, 3.098, 7.598], [-17.422, 4.547, 7.578], [-6.584, 3.078, 7.636], [-8.723, 4.666, 7.661], [-13.09, 4.61, 7.674], [-2.152, 2.996, 7.697], [-15.256, 3.004, 7.685], [-4.316, 6.152, 9.553], [-13.026, 0.156, 9.752], [-0.025, 5.956, 9.781], [-10.81, 1.706, 9.814], [-8.774, 0.018, 9.893], [-6.588, 1.561, 9.851], [-2.145, 1.537, 9.949], [-15.339, 1.572, 9.932], [-4.043, 4.36, 11.55], [-12.944, 2.678, 11.73], [-6.673, 3.444, 11.976], [0.012, 4.497, 12.209], [-8.906, 4.833, 12.228], [-4.576, 1.278, 12.301], [-13.007, 5.651, 12.439], [-0.199, 1.391, 12.481], [-15.409, 5.731, 13.671], [-15.366, 3.147, 13.793], [-10.433, 1.914, 13.806], [-7.098, 6.1, 13.805], [-5.202, 4.234, 13.987], [-2.298, 4.208, 14.358], [-2.611, 1.134, 14.452], [-11.028, 4.85, 14.848], [-13.289, 1.498, 15.031], [-7.62, 2.892, 14.988], [-16.224, 1.335, 15.417], [-5.104, 6.091, 16.219], [-15.352, 4.706, 16.515], [-8.243, 5.714, 16.492], [-10.434, 1.749, 16.796], [-1.201, 0.73, 17.003], [-0.847, 3.794, 17.23], [-5.344, 2.878, 17.132], [-12.687, 3.458, 17.293], [-12.626, 6.035, 17.349], [-15.058, 1.649, 18.454], [-10.233, 4.745, 18.947], [-3.227, 4.476, 19.083], [-7.989, 1.487, 19.113], [-6.625, 4.618, 19.29], [-17.186, 5.229, 19.806], [-13.704, 4.672, 19.792], [-4.562, 1.339, 19.654], [-11.663, 1.701, 19.757], [-0.757, 2.072, 20.038], [-16.935, 0.429, 22.799], [-15.487, 3.451, 22.393], [-2.988, 0.468, 22.443], [-1.472, 3.741, 22.59], [-6.643, 0.515, 22.328], [-4.856, 3.65, 22.287], [-10.051, 0.416, 22.336], [-8.436, 3.505, 22.13], [-13.638, 0.654, 22.338], [-11.825, 3.672, 22.533], [-17.128, 4.535, 25.489], [-15.169, 1.607, 25.316], [-3.22, 4.599, 25.367], [-1.419, 1.635, 25.235], [-6.652, 4.693, 25.239], [-4.976, 1.608, 25.138], [-10.052, 4.712, 25.288], [-8.378, 1.609, 25.284], [-13.642, 4.704, 25.227], [-11.805, 1.508, 25.301]]}}], "notes_on_the_results": {"notes": ["at electron barriers under 0.15 eV the Fermi level is inside r²SCAN's own conduction band, whose electrons may hold the barrier up", "in all of its cells the two crystals have mixed, so the interface isn't abrupt: the barrier there is that of the mixed layer found, and not of the contact's own crystal and face, and the interface energy includes the heat of that reaction, as far as this thin cell and short search let it go", "in cell 1 the thin contact has sheared, changed its structure or lost its order, as most atoms in its middle have left its crystal's sites, and the interface energy includes what that gained"]}, "run_times": ["structure search with the learned potential PET-MAD, 3 runs (117 to 166 atoms): 403 to 1,149 s each on 16 vCPUs (AMD EPYC, Intel Xeon).", "r²SCAN relaxation in our DFT code (117 atoms): 166 s on 16 vCPUs (AMD EPYC).", "r²SCAN single point in our DFT code (117 atoms): 1,019 s on 16 vCPUs (AMD EPYC).", "r²SCAN relaxation in our DFT code (166 atoms): 220 s on 60 vCPUs (AMD EPYC).", "r²SCAN single point in our DFT code (166 atoms): 126 s on 60 vCPUs (AMD EPYC)."]}